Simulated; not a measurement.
{"formula": "BaCa2Bi2", "space_group": "P-3m1", "property": "effective masses", "method": {"name": "r²SCAN+rVV10 without spin–orbit coupling or phonons, as the bare bands' conductivity masses, averaged over each edge's carriers at 300 K", "program": "The DFT code and BoltzTraP2 26.3.1", "known_error": "Without spin–orbit coupling, masses in compounds of Tl, Pb, Bi, Po or At can be far off, and in our tests on two lead chalcogenides were about four times the measured ones or more."}, "notes": ["A carrier's mass is the harmonic mean over directions.", "The distance to the next band is the least at one k-point, among the states within 0.1 eV of the edge.", "Spin–orbit coupling on its heavy atoms can change the masses markedly.", "The remaining notes are on the crystal's structure and ground state.", "Without spin–orbit coupling, the gap in r²SCAN+rVV10 of a compound of Pb, Bi or Po can be far wider than the real one, as it is in PbTe and Bi₂Te₃.", "With spin–orbit coupling a gap in r²SCAN+rVV10 is usually too narrow, so it needn't be nearer the real one than the gap without."], "values": {"electron_mass_mₑ": 0.55, "electron_masses_by_direction_mₑ": {"in the ab plane": 0.45, "along c": 1.0}, "electron_density_of_states_mass_mₑ": 1.4, "effective_density_of_conduction_states_at_300_K_per_cm3": 4e+19, "conduction_bottom_at": "M", "distance_to_the_next_conduction_band_eV": 0.99, "hole_mass_mₑ": 0.75, "hole_masses_by_direction_mₑ": {"in the ab plane": 2.1, "along c": 0.33}, "hole_density_of_states_mass_mₑ": 1.2, "effective_density_of_valence_states_at_300_K_per_cm3": 3.2e+19, "valence_top_at": "Γ", "distance_to_the_next_valence_band_eV": 0.14}, "structure": {"cell": {"a": 5.243, "c": 8.428}, "sites": [["Ba", "1a", 0, 0, 0], ["Ca", "2d", "1/3", "2/3", 0.3631], ["Bi", "2d", "1/3", "2/3", 0.7525]], "relaxed_in": "r²SCAN+rVV10", "starting_structure": "a calculated one from the Open Quantum Materials Database"}, "ground_state": {"method": "r²SCAN+rVV10", "program": "dft", "energy_above_hull_meV_per_atom": 0, "magnetic_order": "none"}, "run_times": {"this_property": ["r²SCAN+rVV10 single point with band energies (5 atoms, 75 k-points, bands at 38 k-points): 11 s on 4 vCPUs (AMD EPYC).", "r²SCAN+rVV10 single point with band energies, 5 runs (5 atoms, 75 k-points): from 7 s (bands at 204 k-points) to 12 s (bands at 256 k-points) on 16 vCPUs (AMD EPYC), summing to 42 s.", "BoltzTraP2, band interpolation and Boltzmann transport (5 atoms, 4 bands, 650 irreducible k-points): 22 s on 4 vCPUs (AMD EPYC).", "Together these used 13 vCPU-minutes."]}}